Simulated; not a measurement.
{"formula": "CuAuTe", "space_group": "C2/m", "property": "Mössbauer parameters", "of": {"nucleus": "197Au"}, "method": {"name": "r²SCAN+rVV10", "program": "dft", "known_error": "Those of linear gold(I) were 11 to 38% too small, and those of square-planar gold(III) up to 1.9 mm/s off, most of all where the measured one is near zero."}, "notes": ["Spin–orbit coupling is left out, which can move the gradients at and beside Au and Te. In our tests it moved some heavy elements' by next to nothing, and Bi's in Bi₂Se₃ by over half."], "caution": "The crystal's structure or ground state is in some doubt; see the notes after the results.", "structure": {"cell": {"a": 8.963, "b": 3.721, "c": 8.022, "beta": 106.08}, "sites": [["Cu", "4i", 0.1322, 0, 0.115], ["Au", "4i", 0.4343, 0, 0.1418], ["Te", "4i", 0.1974, 0, 0.6839]], "relaxed_in": "r²SCAN+rVV10", "starting_structure": "a calculated one from the Alexandria database"}, "values": {"sites": {"Au": {"isomer_shift_mm_per_s": null, "quadrupole_splitting_mm_per_s": 1.68, "Vzz_1e21_V_per_m2": 14.7, "asymmetry": 0.7, "Vzz_axis": "at 72° to its shortest bond (to Cu)"}}}, "ground_state": {"method": "r²SCAN+rVV10", "program": "dft", "energy_above_hull_meV_per_atom": 95, "magnetic_order": "none"}, "notes_on_the_results": {"notes": ["The parameters are for atoms at rest. Velocities are for the γ ray of 77.3 keV. The splitting has the sign of eQVzz, for the ground level's tabulated quadrupole moment Q of +547 mb (Stone, IAEA, INDC(NDS)-0833, 2021).", "At Au the isomer shift comes out as +0.99 mm/s.", "By Löwdin's projections in the DFT code, Au's d orbitals hold 9.73 electrons, and dxy + dx²−y² − (dxz + dyz)/2 − dz² is −0.11, with z along the axis of Vzz. These counts move charge from anions to cations, so they compare only between sites with like neighbours, and to about 0.03 electron. A positive imbalance makes Vzz more positive, but uneven p orbitals, which aren't counted, often outweigh it.", "The isomer shift is against a source in Pt, from the density at the nucleus by a straight line that is fitted to the measured shifts of 12 sites. It misses those by nearly a fifth of their range, so the shift isn't given as a value.", "The remaining notes are on the crystal's structure and ground state.", "Started from a learned potential's guess instead, DFT relaxes the crystal into another form, with space group C2/m and 20.78 Å³ per atom, which is 7 meV per atom lower, and which the energy above the hull doesn't count."]}, "run_times": {"this_property": ["r²SCAN+rVV10 single point with electric field gradients (6 atoms, 3,240 k-points): 31 s on 16 vCPUs (Intel Xeon).", "r²SCAN+rVV10 single point with electric field gradients on a coarser k-mesh as a check (6 atoms, 1,512 k-points): 73 s on 4 vCPUs (Intel Xeon).", "r²SCAN+rVV10 single point (6 atoms, 768 k-points): 16 s on 16 vCPUs (AMD EPYC).", "Together these used 17 vCPU-minutes."]}}